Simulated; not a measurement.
{"subject": "A step of wet etching: the Si–N bond of Si(CH₃)(OH)₂–NHSiH₃, attacked in water by H₃PO₄, with 3 further water molecules", "context": "The cluster is a free molecule that stands for one site of SiCN, with no lattice to hold it. The etchant is met in hot phosphoric acid. Clusters and etchants are crossed systematically, so this needn't be a workable etch, and one step's rate isn't a film's etch rate.", "cluster_smiles": "C[Si:1](O)(O)[NH:2][SiH3]", "etchant_smiles": "[OH:3]P(O)(O)=O", "numbered_atoms": "1 is the centre, 2 leaves it, and 3 or an atom like it attacks. Protons on N, O, S and halogens are free to move, so the names are of the starting forms.", "total_charge": 0, "method": {"search": "A learned potential (OrbMol-v2), with a correction for the solvent that we fitted to DFT, searched at random for the complexes, intermediates and saddles, with protons passing directly or by way of the other molecules. It kept only paths on which the named etchant breaks the named bond, though a water may bind the centre too, and which leave the cluster's other bonds whole. So an attack by another of the molecules, on another bond or on a capping group may be faster. Most of that search ran on a quicker network that we taught to copy the potential, which then refined the lowest. All structures are closed shells, so no path by way of radicals, or of the solid's own electrons and holes, was searched.", "structures_and_vibrations": "B3LYP-D4 in PySCF, in a C-PCM continuum of water with SMD's radii (but at least 2 Å for metals), then converged the lowest candidates, followed each saddle downhill to both its ends by relaxations in short steps, and gave the vibrations, by differences of its forces. Its basis is def2-SVP on H to F, and def2-TZVP on heavier atoms without the main groups' f functions, with diffuse functions on N, chalcogens and halogens. Every structure, vibration and energy here is from DFT or beyond. ", "energies": "Final energies are single points by PySCF, in the def2-TZVPD basis with density fitting, in SMD's continuum of water at 25 °C, with SMD18's radii for Br and I and at least 2 Å for each metal. Elements past Kr have def2's scalar-relativistic core potentials, and there is no other relativity, no spin–orbit coupling and no counterpoise correction. The second continuum is C-PCM, with 1.2 times the van der Waals radii (1.32 Å for H, and at least 2.4 Å for metals) and no surface tensions. The values in a vacuum are on the same structures. There most ions with two or more negative charges don't bind their last electrons, which only the basis holds in. CCSD(T) is a composite estimate of its basis limit in a vacuum, with ωB97M-V's solvation energy added: Hartree–Fock in quadruple zeta, MP2's correlation extrapolated from triple and quadruple zeta (both by PySCF), and Psi4's DLPNO-CCSD(T) less its local MP2 in triple zeta, with its normal cut-offs, but for a tight one on pairs and looser ones on triples. The bases are jun-cc-pV(n+d)Z for H, B to F and Al to Cl, cc-pwCVnZ for the d block, and aug-cc-pwCVnZ less its highest diffuse shell for the heavier p block, with core potentials from Cu on. The d block's outer cores and the heavier p block's d shells are correlated, and other cores are frozen. On 14 small reactions of ours, the local approximation was 0.014 eV (0.6% of their mean size) from canonical CCSD(T) on average, and at most 0.04 eV (3%), and bound every complex a little too weakly.", "charges_and_bond_orders": "Charges, Wiberg's bond orders (both in intrinsic atomic orbitals) and frontier levels are ωB97M-V's in SMD. Atoms are numbered by their lines in that point's own structure, and angles are in degrees.", "free_energies": "A free energy adds to each method's energy the zero-point and thermal terms of a rigid rotor and harmonic oscillator, with Grimme's free-rotor entropy for soft modes, at 1 mol/L. Each state is the lowest arrangement that was found for it, with no symmetry number or entropy of conformers, so values are for one bond. Changes of conformer and of hydrogen bonds, the moves of protons away from an intermediate's centre or within the reactants' and products' complexes, and a metal's uptake of water are all taken to be fast.", "barriers_and_rates": "The barrier is the largest rise in free energy along the path, from the separate reactants, their complex, or any intermediate that is reached before that rise's top. B3LYP-D4, with estimated thermal terms, judges which minima off the path are so reached. But where such a minimum seemed deep enough to raise the barrier, and its way in lay within about 30 kJ/mol of that top, ωB97M-V at 25 °C settles it for all methods. Every method's barrier is along the path that is lowest by ωB97M-V, which needn't be its own lowest. Rates are Eyring's, with no tunnelling or recrossing. The continuum is that of pure water at 25 °C at every temperature, which is a rough stand-in for a hot or concentrated bath, and its own entropy is counted in the energy. Bringing molecules together costs a gas's entropy here, so a barrier from the separate reactants probably grows too fast with temperature, by roughly 15 kJ/mol in 100 K, and these rates give no reliable activation energy."}, "known_errors": "These calculations missed their check against measurements, in every method. On 31 measured rates of molecules in water, ωB97M-V's barriers are 13 kJ/mol (17%) off on average, which is over a hundredfold in rate. It orders 49 of 53 clearly different pairs of molecules' rates rightly, but its differences are about as far off as the measured ones are large. Against 19 etch rates of Si, Ge and their compounds, each taken as one site's barrier, it's 27 kJ/mol (30%) off, and orders only 16 of 21 clear pairs rightly, so it doesn't predict selectivities. Its 22 activation energies are 30 kJ/mol (51%) too low on average. No molecule tested an oxidation, fluoride's attack on Si, or any bond of Si or Ge but Si–O, and nothing tested HfO₂, ZrO₂, a low-k film or any III–V compound but AlN. For Si–N bonds, ωB97M-V's barriers are 38 kJ/mol (40%) too low on average against six etch rates of silicon nitride, and they wrongly make it faster than silica in dilute HF. In our own tests, three new searches in place of the one, with an earlier and less thorough way of following them up, moved 102 barriers by 4 kJ/mol (6%) on average, 13 of them by over 10, and by at most 26. Converging and vibrating the structures again in a triple-zeta basis on every atom moved 21 smaller cases' barriers by 1.2 kJ/mol (1.4%) on average, and by at most 4. The forces leave out the grid's response. Adding it, on a finer grid, moved 34 structures' free energies by 0.3 kJ/mol on average (0.4% of a typical barrier), and by at most 3.", "separate_reactants": {"about": "The zero of every level is the cluster alone at 1 mol/L, and the etchant together with its waters at 1 mol/L, each in the continuum.", "cluster": {"centre": "Si2", "centre's_charge": 1.8, "centre's_neighbours": [{"atoms": "Si2–N5", "group": "NH(Si), which leaves", "length_ang": 1.716, "bond_order": 0.78, "charge": -1.21, "hydrogen_bonds_accepted": 0}, {"atoms": "Si2–C1", "group": "CH₃", "length_ang": 1.847, "bond_order": 0.8, "charge": -0.94, "angle_from_the_leaving_atom": 115}, {"atoms": "Si2–O3", "group": "OH", "length_ang": 1.658, "bond_order": 0.73, "charge": -0.91, "hydrogen_bonds_accepted": 0, "angle_from_the_leaving_atom": 102}, {"atoms": "Si2–O4", "group": "OH", "length_ang": 1.66, "bond_order": 0.74, "charge": -0.91, "hydrogen_bonds_accepted": 0, "angle_from_the_leaving_atom": 112}], "highest_filled_eV": -9.726, "lowest_empty_eV": 0.77, "imaginary_modes_counted_as_real_per_cm": ["8i"]}, "etchant_with_its_waters": {"molecules": "H₃PO₄ + 3 H₂O", "highest_filled_eV": -11.023, "imaginary_modes_counted_as_real_per_cm": ["14i"]}}, "mechanism": "associative: the centre takes a new group, and the bond breaks afterwards", "lowest_path_found": [{"point": "the reactants' complex", "molecules": "Si₂CH₁₀NO₂⁺ + H₂PO₄⁻ + 3 H₂O", "free_energy_at_25_C_kJ_per_mol": {"ωB97M-V": 20.7, "PBE0-D3(BJ)": 9.9, "r²SCAN-D4": 9.8, "LC-ωPBE-D3(BJ)": 16.6, "ωB97M-V in C-PCM": 20.6}, "energy_without_thermal_terms_by_ωB97M-V_kJ_per_mol": -58.2, "centre": "Si2", "centre's_charge": 1.79, "centre's_neighbours": [{"atoms": "Si2–N5", "group": "NH₂(Si), which leaves", "length_ang": 1.854, "bond_order": 0.54, "charge": -0.97, "hydrogen_bonds_accepted": 0}, {"atoms": "Si2–C1", "group": "CH₃", "length_ang": 1.833, "bond_order": 0.85, "charge": -0.93, "angle_from_the_leaving_atom": 109}, {"atoms": "Si2–O3", "group": "OH", "length_ang": 1.619, "bond_order": 0.84, "charge": -0.92, "hydrogen_bonds_accepted": 0, "angle_from_the_leaving_atom": 105}, {"atoms": "Si2–O4", "group": "OH", "length_ang": 1.625, "bond_order": 0.81, "charge": -0.93, "hydrogen_bonds_accepted": 0, "angle_from_the_leaving_atom": 103}]}, {"point": "saddle 1", "what": "Between the two ends of its descents, Si2–O11 forms.", "unstable_mode_per_cm": "52i", "that_mode_mostly_changes": ["Si2–O11"], "free_energy_at_25_C_kJ_per_mol": {"ωB97M-V": 43.7, "PBE0-D3(BJ)": 42.3, "r²SCAN-D4": 38.6, "LC-ωPBE-D3(BJ)": 44.5, "ωB97M-V in C-PCM": 42.2}, "energy_without_thermal_terms_by_ωB97M-V_kJ_per_mol": -34.2, "centre": "Si2", "centre's_charge": 1.77, "centre's_neighbours": [{"atoms": "Si2–N5", "group": "NH₂(Si), which leaves", "length_ang": 1.908, "bond_order": 0.49, "charge": -0.94, "hydrogen_bonds_accepted": 0}, {"atoms": "Si2–C1", "group": "CH₃", "length_ang": 1.849, "bond_order": 0.82, "charge": -0.92, "angle_from_the_leaving_atom": 102}, {"atoms": "Si2–O3", "group": "OH", "length_ang": 1.632, "bond_order": 0.79, "charge": -0.92, "hydrogen_bonds_accepted": 0, "angle_from_the_leaving_atom": 93}, {"atoms": "Si2–O4", "group": "OH", "length_ang": 1.63, "bond_order": 0.8, "charge": -0.92, "hydrogen_bonds_accepted": 0, "angle_from_the_leaving_atom": 95}, {"atoms": "Si2–O11", "group": "O(P)", "length_ang": 2.476, "bond_order": 0.16, "charge": -1.02, "hydrogen_bonds_accepted": 1, "angle_from_the_leaving_atom": 177}]}, {"point": "intermediate 1", "what": "an adduct", "molecules": "Si₂CH₁₂PNO₆ + 3 H₂O", "free_energy_at_25_C_kJ_per_mol": {"ωB97M-V": 9.7, "PBE0-D3(BJ)": 7.2, "r²SCAN-D4": 3.8, "LC-ωPBE-D3(BJ)": 7.1, "ωB97M-V in C-PCM": 7.3}, "energy_without_thermal_terms_by_ωB97M-V_kJ_per_mol": -69.6, "centre": "Si2", "centre's_charge": 1.75, "centre's_neighbours": [{"atoms": "Si2–N5", "group": "NH₂(Si), which leaves", "length_ang": 2.098, "bond_order": 0.35, "charge": -0.94, "hydrogen_bonds_accepted": 0}, {"atoms": "Si2–C1", "group": "CH₃", "length_ang": 1.866, "bond_order": 0.79, "charge": -0.92, "angle_from_the_leaving_atom": 91}, {"atoms": "Si2–O3", "group": "OH", "length_ang": 1.664, "bond_order": 0.74, "charge": -0.91, "hydrogen_bonds_accepted": 0, "angle_from_the_leaving_atom": 83}, {"atoms": "Si2–O4", "group": "OH", "length_ang": 1.68, "bond_order": 0.7, "charge": -0.86, "hydrogen_bonds_accepted": 1, "angle_from_the_leaving_atom": 89}, {"atoms": "Si2–O11", "group": "O(P)", "length_ang": 1.793, "bond_order": 0.51, "charge": -0.98, "hydrogen_bonds_accepted": 0, "angle_from_the_leaving_atom": 176}]}, {"point": "saddle 2", "what": "Between the two ends of its descents, Si2–N5 breaks.", "unstable_mode_per_cm": "99i", "that_mode_mostly_changes": ["Si2–N5"], "free_energy_at_25_C_kJ_per_mol": {"ωB97M-V": 11.1, "PBE0-D3(BJ)": 9.9, "r²SCAN-D4": 5.5, "LC-ωPBE-D3(BJ)": 12.8, "ωB97M-V in C-PCM": 5.6}, "energy_without_thermal_terms_by_ωB97M-V_kJ_per_mol": -60.5, "centre": "Si2", "centre's_charge": 1.79, "centre's_neighbours": [{"atoms": "Si2–N5", "group": "NH₂(Si), which leaves", "length_ang": 2.505, "bond_order": 0.17, "charge": -0.99, "hydrogen_bonds_accepted": 0}, {"atoms": "Si2–C1", "group": "CH₃", "length_ang": 1.85, "bond_order": 0.82, "charge": -0.92, "angle_from_the_leaving_atom": 82}, {"atoms": "Si2–O3", "group": "OH", "length_ang": 1.649, "bond_order": 0.76, "charge": -0.9, "hydrogen_bonds_accepted": 0, "angle_from_the_leaving_atom": 78}, {"atoms": "Si2–O4", "group": "OH", "length_ang": 1.665, "bond_order": 0.71, "charge": -0.86, "hydrogen_bonds_accepted": 1, "angle_from_the_leaving_atom": 84}, {"atoms": "Si2–O11", "group": "O(P)", "length_ang": 1.728, "bond_order": 0.59, "charge": -0.97, "hydrogen_bonds_accepted": 0, "angle_from_the_leaving_atom": 177}], "other_imaginary_modes_counted_as_real_per_cm": ["7i"]}, {"point": "the products' complex", "molecules": "SiCH₆PO₆⁻ + SiH₆N⁺ + 3 H₂O", "free_energy_at_25_C_kJ_per_mol": {"ωB97M-V": -34.6, "PBE0-D3(BJ)": -41.4, "r²SCAN-D4": -44.9, "LC-ωPBE-D3(BJ)": -35.6, "ωB97M-V in C-PCM": -38.7}, "energy_without_thermal_terms_by_ωB97M-V_kJ_per_mol": -116.6, "centre": "Si2", "centre's_charge": 1.83, "centre's_neighbours": [{"atoms": "Si2–N5", "group": "NH₃(Si), which leaves", "length_ang": 4.899, "bond_order": 0, "charge": -0.8, "hydrogen_bonds_accepted": 0}, {"atoms": "Si2–C1", "group": "CH₃", "length_ang": 1.837, "bond_order": 0.82, "charge": -0.94}, {"atoms": "Si2–O3", "group": "OH", "length_ang": 1.633, "bond_order": 0.8, "charge": -0.93, "hydrogen_bonds_accepted": 0}, {"atoms": "Si2–O4", "group": "OH", "length_ang": 1.647, "bond_order": 0.74, "charge": -0.91, "hydrogen_bonds_accepted": 1}, {"atoms": "Si2–O11", "group": "O(P)", "length_ang": 1.669, "bond_order": 0.66, "charge": -0.98, "hydrogen_bonds_accepted": 0}]}], "barrier": {"at_25_C_kJ_per_mol": {"ωB97M-V": 43.7, "PBE0-D3(BJ)": 42.3, "r²SCAN-D4": 38.6, "LC-ωPBE-D3(BJ)": 44.5, "ωB97M-V in C-PCM": 42.2}, "range_over_the_methods_kJ_per_mol": 5.9, "that_range_as_percent_of_ωB97M-V's_barrier": 14, "by_ωB97M-V_it_runs": "from the separate reactants to saddle 1", "its_parts_by_ωB97M-V_kJ_per_mol": {"energy_in_a_vacuum": -74.4, "the_continuum": 40.1, "zero_point_energy": 16.5, "thermal_enthalpy": -4.5, "minus_T_times_entropy": 65.9}, "the_same_rise_by_the_structures'_B3LYP-D4_kJ_per_mol": 41.9}, "rates": [{"celsius": 25, "barrier_by_ωB97M-V_kJ_per_mol": 43.7, "log10_of_the_rate_per_second_with_1_mol_per_L_of_etchant": {"ωB97M-V": 5.1, "PBE0-D3(BJ)": 5.4, "r²SCAN-D4": 6.0, "LC-ωPBE-D3(BJ)": 5.0, "ωB97M-V in C-PCM": 5.4}, "log10_of_the_dilute_rate_constant_from_the_separate_reactants_by_ωB97M-V_L_per_mol_s": 5.1}, {"celsius": 80, "barrier_by_ωB97M-V_kJ_per_mol": 56.1, "log10_of_the_rate_per_second_with_1_mol_per_L_of_etchant": {"ωB97M-V": 4.6, "PBE0-D3(BJ)": 4.8, "r²SCAN-D4": 5.3, "LC-ωPBE-D3(BJ)": 4.4, "ωB97M-V in C-PCM": 4.8}}, {"celsius": 160, "barrier_by_ωB97M-V_kJ_per_mol": 74.2, "log10_of_the_rate_per_second_with_1_mol_per_L_of_etchant": {"ωB97M-V": 4.0, "PBE0-D3(BJ)": 4.2, "r²SCAN-D4": 4.6, "LC-ωPBE-D3(BJ)": 3.9, "ωB97M-V in C-PCM": 4.2}}], "net_reaction": {"about": "That bond's reaction with the neutral reagent, between separate molecules in the continuum with no explicit water, each at 1 mol/L but for water, which is pure. Against eight measured equilibria, ωB97M-V's net reactions are 28 kJ/mol (109%) too favourable for the four in which HF replaces a borate's OH, and 6 (47%) off on average for the rest.", "smiles": "C[Si](O)(O)N[SiH3] + O=P(O)(O)O >> C[Si](O)(O)OP(=O)(O)O + N[SiH3]", "free_energy_at_25_C_kJ_per_mol": {"ωB97M-V": -37.4, "PBE0-D3(BJ)": -35.6, "r²SCAN-D4": -38.9, "LC-ωPBE-D3(BJ)": -35.6, "CCSD(T)": -37.2, "ωB97M-V in C-PCM": -42.9}, "energy_without_thermal_terms_by_ωB97M-V_kJ_per_mol": -43.7}, "starts_in_the_search": 10095, "series": ["Si(OH)₂R–NHSiH₃, in which what changes is the group R on the centre", "Si(CH₃)(OH)₂–NHSiH₃ with each etchant"], "structures_ang": {"the separate cluster": ["C -0.008 -0.549 2.143", "Si 0.574 -0.243 0.418", "O 1.085 1.316 0.178", "O 1.817 -1.319 0.195", "N -0.629 -0.401 -0.797", "Si -1.190 0.758 -1.954", "H 0.818 -0.447 2.865", "H -0.801 0.164 2.418", "H -0.417 -1.569 2.237", "H 1.729 1.692 0.794", "H 2.208 -1.370 -0.691", "H -1.064 -1.321 -0.870", "H -2.268 0.112 -2.743", "H -0.120 1.199 -2.888", "H -1.734 1.979 -1.305"], "the reactants' complex": ["C 0.711 -3.735 -0.189", "Si 0.458 -1.921 -0.152", "O 1.852 -1.128 -0.379", "O -0.786 -1.482 -1.102", "N -0.126 -1.414 1.533", "Si -1.778 -1.952 2.101", "O -0.432 1.297 1.313", "P -1.271 1.902 0.212", "O -2.735 2.250 0.756", "O -0.711 3.340 -0.175", "O -1.469 1.057 -1.021", "O 1.605 3.108 -1.458", "O 0.397 1.295 -3.041", "O 2.229 1.303 0.574", "H 1.409 -4.043 0.606", "H 1.144 -4.030 -1.158", "H -0.238 -4.275 -0.054", "H 2.012 -0.185 -0.069", "H -1.087 -0.526 -1.092", "H 0.588 -1.655 2.236", "H -1.878 -3.400 1.840", "H -2.746 -1.170 1.314", "H -1.840 -1.639 3.541", "H 1.335 1.386 0.980", "H -2.745 2.690 1.623", "H 0.181 3.327 -0.637", "H 1.290 2.492 -2.172", "H 2.027 3.861 -1.897", "H -0.306 1.177 -2.357", "H 0.872 0.450 -3.055", "H -0.165 -0.350 1.522", "H 2.207 1.970 -0.146"], "saddle 1": ["C -1.030 0.495 -2.188", "Si -0.673 -0.780 -0.896", "O 0.592 -1.798 -1.070", "O -1.256 -0.548 0.608", "N -1.936 -2.138 -1.341", "Si -1.644 -3.802 -0.643", "O 2.931 -0.814 -0.296", "P 2.518 0.607 -0.038", "O 3.430 1.518 -0.997", "O 2.948 1.116 1.402", "O 1.050 0.884 -0.268", "O -1.032 1.698 2.104", "O 1.213 0.740 3.312", "O -0.026 3.291 0.178", "H -1.954 0.257 -2.737", "H -1.145 1.485 -1.726", "H -0.200 0.549 -2.909", "H 1.508 -1.503 -0.809", "H -1.121 0.295 1.108", "H -1.983 -2.218 -2.367", "H -2.952 -4.488 -0.665", "H -1.155 -3.627 0.735", "H -0.672 -4.472 -1.524", "H -1.836 1.998 2.554", "H 3.247 2.471 -0.932", "H 2.272 0.940 2.137", "H -0.757 2.428 1.489", "H -2.872 -1.804 -1.070", "H 0.355 1.080 2.956", "H 1.065 -0.204 3.475", "H 0.669 3.893 0.484", "H 0.446 2.450 -0.065"], "intermediate 1": ["C -1.229 -0.371 -1.554", "Si -0.935 0.230 0.188", "O -0.084 -0.668 1.300", "O -1.726 1.616 0.713", "N -2.545 -0.909 0.902", "Si -2.200 -2.670 1.015", "O 2.478 0.273 0.834", "P 1.944 1.433 0.043", "O 2.742 1.679 -1.288", "O 2.096 2.809 0.783", "O 0.455 1.247 -0.312", "O -0.172 3.645 1.691", "O 2.849 -0.436 -2.787", "O 2.504 -2.074 -0.642", "H -1.281 0.502 -2.223", "H -0.362 -0.971 -1.875", "H -2.137 -0.972 -1.701", "H 0.882 -0.496 1.319", "H -2.612 1.539 1.093", "H -3.368 -0.726 0.316", "H -3.479 -3.397 0.834", "H -1.649 -2.944 2.355", "H -1.263 -3.047 -0.060", "H -0.225 3.623 2.659", "H 2.793 0.868 -1.905", "H 2.084 -0.470 -3.383", "H -0.792 2.939 1.377", "H -2.797 -0.565 1.837", "H 2.682 -1.137 -2.103", "H 1.226 3.169 1.181", "H 2.515 -1.293 -0.039", "H 1.605 -2.428 -0.567"], "saddle 2": ["C -1.678 -0.433 -1.813", "Si -0.950 0.150 -0.216", "O -0.132 -0.922 0.734", "O -1.713 1.408 0.565", "N -2.825 -1.208 0.741", "Si -2.587 -1.641 2.431", "O 2.348 0.313 0.546", "P 1.844 1.394 -0.363", "O 2.685 1.575 -1.666", "O 1.895 2.831 0.255", "O 0.367 1.116 -0.781", "O -0.169 3.365 1.698", "O 3.262 -0.607 -2.896", "O 3.141 -2.053 -0.611", "H -2.748 -0.183 -1.878", "H -1.158 0.031 -2.665", "H -1.582 -1.526 -1.902", "H 0.815 -0.689 0.849", "H -2.587 1.255 0.948", "H -2.812 -2.024 0.124", "H -2.062 -0.465 3.163", "H -1.643 -2.775 2.502", "H -3.868 -2.043 3.071", "H -0.036 3.163 2.637", "H 2.932 0.715 -2.171", "H 4.164 -0.612 -3.252", "H -0.802 2.681 1.369", "H -3.707 -0.724 0.550", "H 3.268 -1.252 -2.140", "H 1.109 3.064 0.870", "H 2.384 -2.657 -0.578", "H 2.846 -1.248 -0.121"], "the products' complex": ["C 1.637 1.785 -3.211", "Si 0.532 0.882 -2.055", "O -0.570 0.018 -2.896", "O -0.282 1.863 -1.013", "N -1.031 -0.180 2.465", "Si -1.429 -1.899 2.933", "O 1.527 -0.101 1.379", "P 1.477 -1.020 0.182", "O 2.849 -1.842 0.064", "O 0.371 -2.028 0.160", "O 1.482 -0.145 -1.146", "O -2.479 0.642 0.234", "O 1.132 2.547 1.144", "O -1.876 -1.658 -1.216", "H 1.051 2.458 -3.858", "H 2.364 2.394 -2.650", "H 2.194 1.085 -3.853", "H -1.133 -0.622 -2.390", "H 0.230 2.230 -0.238", "H -0.040 -0.093 2.121", "H -2.094 -2.521 1.778", "H -0.160 -2.551 3.301", "H -2.341 -1.789 4.090", "H 3.648 -1.298 0.164", "H -2.306 -2.483 -1.485", "H -1.779 1.168 -0.214", "H -2.475 -0.204 -0.266", "H -1.639 0.169 1.672", "H 1.395 1.601 1.288", "H 1.956 3.021 0.955", "H -1.072 -1.911 -0.684", "H -1.140 0.481 3.244"]}, "run_times": ["search by a learned potential (OrbMol-v2) plus a model of solvation (32 atoms): 844 s on 32 vCPUs (AMD EPYC).", "convergence of saddles, with the descents to their ends, by B3LYP-D4 in C-PCM water, in PySCF, 2 runs (32 atoms): 819 to 1,067 s each on 16 vCPUs (Intel Xeon).", "relaxation of the lowest candidates by B3LYP-D4 in C-PCM water, in PySCF, 3 runs (32 atoms): 443 to 582 s each on 16 vCPUs (AMD EPYC).", "vibrations by B3LYP-D4 in C-PCM water, in PySCF, 5 runs (32 atoms): 765 to 1,218 s each on 32 vCPUs (AMD EPYC, Intel Xeon).", "search by a learned potential (OrbMol-v2) plus a model of solvation, 3 runs (15 to 17 atoms): 89 to 428 s each on 16 vCPUs (AMD EPYC, Intel Xeon).", "relaxation of the lowest candidates by B3LYP-D4 in C-PCM water, in PySCF, 4 runs (7 to 17 atoms): 19 to 276 s each on 4 vCPUs (AMD EPYC).", "vibrations by B3LYP-D4 in C-PCM water, in PySCF, 3 runs (15 to 17 atoms): 146 to 212 s each on 16 vCPUs (AMD EPYC, Intel Xeon).", "search by a learned potential (OrbMol-v2) plus a model of solvation, 2 runs (7 to 8 atoms): 22 to 161 s each on 4 vCPUs (AMD EPYC).", "vibrations by B3LYP-D4 in C-PCM water, in PySCF, 2 runs (7 to 8 atoms): 32 to 79 s each on 4 vCPUs (AMD EPYC).", "relaxation of the lowest candidates by B3LYP-D4 in C-PCM water, in PySCF (16 atoms): 241 s on 8 vCPUs (AMD EPYC).", "def2-TZVPD single points in PySCF, in four functionals in SMD water, and in ωB97M-V also in C-PCM and a vacuum, 5 runs (32 atoms): 796 to 953 s each on 8 vCPUs (AMD EPYC, Intel Xeon).", "def2-TZVPD single points in PySCF, in four functionals in SMD water, and in ωB97M-V also in C-PCM and a vacuum, 5 runs (7 to 17 atoms): 45 to 360 s each on 4 vCPUs (AMD EPYC)."]}